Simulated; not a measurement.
{"formula": "Na2PuF6", "space_group": "Immm", "property": "relaxed structure and formation energy", "method": {"name": "r²SCAN+U (U = 1 eV on Pu)", "program": "dft", "known_error": "On 18 oxides and halides of Np and Pu in our tests, each left out of the fit of its elements' energies, it missed measured formation enthalpies by 0.04 eV per atom on average, but, partly against estimated enthalpies, it put some halides 0.05 to 0.27 too low."}, "notes": ["A learned potential took the relaxation's first steps, and DFT finished it. No distortion of lower symmetry was looked for, except any that an order of spins or orbitals brings, so the crystal may be unstable against one.", "The values with spin–orbit coupling rest on a further run, with no atom moved and the spins started along c. All the others leave it out.", "The hull is built from a list of measured and predicted phases of these elements, in the same method. Most of those were relaxed by a learned potential and then loosely by DFT, which in a few left the potential's cell as it was.", "The energies of the metals with a U, and of O₂, F₂ and Cl₂, each have a shift that is fitted to measured formation enthalpies.", "The density takes Pu's mass number as 244.", "A label such as F1 counts that element's sites, in the structure's order.", "The formation energy is relative to bcc Na, Pu's fitted energy and F₂'s fitted energy.", "The moments on plutonium are the spins alone, without the orbital moment, which opposes the spin and is usually as large or larger. The real moments on plutonium, and their order, may be quite different, or they may vanish.", "Plutonium has no stable isotope, so this crystal is radioactive.", "Its gap is called direct or indirect in the zone of the magnetic cell, which is twice as large as the crystal's primitive cell and folds its bands.", "The formation energy isn't corrected for spin–orbit coupling.", "In our tests on NpO₂ and PuO₂, the gap in r²SCAN+U was 0.9 to 1.4 eV too narrow (against the measured gaps in McCleskey et al., J. Appl. Phys. 113, 013515, 2013).", "r²SCAN+U can choose the wrong magnetic order, or give one to a crystal that really has none."], "caution": "Some of these results are doubtful; see the notes after them.", "structure": {"cell": {"a": 3.957, "b": 5.445, "c": 11.344}, "sites": [["Na", "4i", 0, 0, 0.3276], ["Pu", "2a", 0, 0, 0], ["F", "4h", 0, 0.2692, 0.5], ["F", "8l", 0, 0.2412, 0.1546]], "relaxed_in": "r²SCAN+U (U = 1 eV on Pu)", "before_relaxation": {"source": "a calculated one, made by putting other elements into a structure from the Materials Project or the Crystallography Open Database and relaxing it with the learned potential PET-OMat", "space_group": "Immm", "cell": {"a": 4.014, "b": 5.554, "c": 11.455}, "sites": [["Na", "4i", 0, 0, 0.329], ["Pu", "2a", 0, 0, 0], ["F", "4h", 0, 0.276, 0.5], ["F", "8l", 0, 0.2413, 0.152]]}}, "values": {"formation_energy_eV_per_atom": -3.549, "energy_above_hull_meV_per_atom": 6, "band_gap_eV": 2.59, "gap_is_direct": true, "least_direct_gap_eV": 2.59, "density_g_per_cm3": 5.49, "volume_Å3_per_atom": 13.58, "magnetic_order": "antiferromagnetic", "kind_of_order_is_decided_in_this_method": true, "net_moment_μB_per_formula_unit": 0.0, "band_gap_with_spin_orbit_eV": 2.57, "dimensions_of_bonding": 3, "is_polar": false, "nearest_neighbours_Å": {"Pu–F": 2.19, "Na–F": 2.36}, "neighbours": {"Na": "8 F (2 at 2.36 and 6 at 2.44 Å) [NaF₈ cube]", "Pu": "8 F (4 at 2.19 and 4 at 2.34 Å) [PuF₈ cube]", "F1": "2 Pu at 2.34 Å and 2 Na at 2.44 Å", "F2": "1 Pu at 2.19 Å and 3 Na (1 at 2.36 and 2 at 2.44 Å)"}, "shortest_distances_of_other_pairs_Å": {"Na–Pu": 3.72, "Na–Na": 3.8, "Pu–Pu": 3.96}, "lowest_mixture_of_other_formulas": [{"formula": "Na3PuF7", "space_group": "Cm", "share_of_atoms": 0.733, "formation_energy_eV_per_atom": -3.409, "structure_is_by_analogy": true}, {"formula": "NaPu2F9", "space_group": "Cc", "share_of_atoms": 0.267, "formation_energy_eV_per_atom": -3.778, "structure_is_by_analogy": true}], "energy_above_that_mixture_meV_per_atom": -41}, "notes_on_the_results": {"notes": ["The lowest orders that were compared lie within 1 meV per magnetic atom of each other, so in this method the crystal would order only below about 10 K, if at all, unless other pairs of spins couple more strongly.", "Through its 8 F, Na shares edges with 7 Na and 5 Pu. Through its 8 F, Pu shares edges with 10 Na and 2 Pu.", "The crystal lies 6 meV per atom above another structure of this formula, one built by analogy with a form of Na₂UF₆, in space group P-3. That structure has a formation energy of −3.555 eV per atom and 12.4 Å³ per atom, and is listed with 18 atoms in its primitive cell. On its own mesh of k-points, that structure's gap is 2.6 eV in r²SCAN+U (a full calculation may find another magnetic order, and a gap that differs by about 1 eV).", "An order of the f orbitals strains the crystal by up to 0.2% and shifts atoms by up to 0.03 Å, which is averaged out in the structure that is given. Before that averaging, Pu has 8 F (4 at 2.19, 2 at 2.33 and 2 at 2.36 Å).", "Occupations of the f shells' natural orbitals, out of 1 for each spin, with U = 1 eV on Pu: Pu, majority 0.99 × 4, 0.16, 0.09, 0.06 and minority 0.13, 0.08, 0.05, 0.04 × 3, 0.02. These 5f orbitals are found without spin–orbit coupling, which would mix them, so the real states are combinations of them.", "The electrons with a U may settle in several states, and this is the lowest that a search found in this cell. The orbitals with a U have less symmetry than the starting structure, and the atoms were free to follow."]}, "run_times": {"relaxation_and_ground_state": ["r²SCAN+U single point, 10 runs (spin-polarised): from 22 s (9 atoms, 64 k-points) to 52 s (9 atoms, 72 k-points) on 4 vCPUs (Intel Xeon), summing to 5.0 min.", "r²SCAN+U single point, 3 runs (18 atoms, spin-polarised): from 5 s (36 k-points, light settings) to 34 s (180 k-points) on 16 vCPUs, summing to 45 s.", "r²SCAN+U search for the lowest filling of the orbitals, 3 runs (spin-polarised, light settings): from 27 s (18 atoms, 18 k-points) to 82 s (9 atoms, 32 k-points) on 4 vCPUs (Intel Xeon), summing to 2.5 min.", "r²SCAN+U relaxation (9 atoms, 64 k-points, spin-polarised, 7 steps): 1.9 min on 4 vCPUs (Intel Xeon).", "r²SCAN+U relaxation, 4 runs (9 atoms, spin-polarised): from 10 s (72 k-points, 2 steps) to 21 s (360 k-points, 2 steps) on 16 vCPUs (AMD EPYC), summing to 69 s.", "r²SCAN+U single point with band energies, 2 runs (18 atoms, 180 k-points, spin-polarised): 22 s (bands at 5 k-points) and 44 s (bands at 87 k-points) on 16 vCPUs (Intel Xeon).", "r²SCAN+U single point with band energies (18 atoms, 3×3×3 k-mesh, bands at 11 k-points, spin-polarised): 39 s on 4 vCPUs (Intel Xeon).", "r²SCAN+U+SOC single point with band energies (18 atoms, 3×3×3 k-mesh, bands at 11 k-points): 39 s on 16 vCPUs (AMD EPYC).", "Together these used 98 vCPU-minutes."]}}